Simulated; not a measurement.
{"formula": "Rb3ScV2O8", "space_group": "P-3m1", "property": "relaxed structure and formation energy", "method": {"name": "r²SCAN", "program": "dft", "known_error": "On oxides and halides in our tests, it missed measured formation enthalpies by 0.07 eV per atom and volumes by 1% on average. Its competing phases and elements may have used any of our builds. Put on one zero, their energies agreed within 0.13 meV per atom in nine of ten, but about one magnetic run in fifty ended in another state."}, "notes": ["A learned potential took the relaxation's first steps, and DFT finished it. No distortion of lower symmetry was looked for, except any that an order of spins or orbitals brings, so the crystal may be unstable against one.", "The hull is built from a list of measured and predicted phases of these elements, in the same method. Most of those were relaxed by a learned potential and then loosely by DFT, which in a few left the potential's cell as it was.", "In our tests the cohesive energies of 22 transition metals missed by 0.4 eV per atom on average, and a compound carries its elements' errors in proportion.", "A label such as Rb1 counts that element's sites, in the structure's order.", "The formation energy is relative to bcc Rb, hcp Sc (ferromagnetic in r²SCAN, unlike the real metal; the moments lower that metal by about 40 meV per Sc atom), bcc V and O₂ molecules.", "Our list of phases has no other structure of this formula, so none was compared.", "The relaxed crystal is itself among the listed phases, one from the Materials Project.", "In a chromate or an alkali metal's vanadate, the gap in r²SCAN can be too wide, as four were by 15 to 23% in our tests."], "structure": {"cell": {"a": 5.839, "c": 7.793}, "sites": [["Rb", "1a", 0, 0, 0], ["Rb", "2d", "1/3", "2/3", 0.2934], ["Sc", "1b", 0, 0, 0.5], ["V", "2d", "1/3", "2/3", 0.73], ["O", "2d", "1/3", "2/3", 0.9417], ["O", "6i", 0.1712, 0.8288, 0.6568]], "relaxed_in": "r²SCAN", "before_relaxation": {"source": "a calculated one from the Materials Project", "space_group": "P-3m1", "cell": {"a": 5.929, "c": 7.908}, "sites": [["Rb", "1a", 0, 0, 0], ["Rb", "2d", "1/3", "2/3", 0.296], ["Sc", "1b", 0, 0, 0.5], ["V", "2d", "1/3", "2/3", 0.7306], ["O", "2d", "1/3", "2/3", 0.9436], ["O", "6i", 0.1701, 0.8299, 0.6571]]}}, "values": {"formation_energy_eV_per_atom": -2.77, "energy_above_hull_meV_per_atom": 0, "cohesive_energy_eV_per_atom": 5.51, "band_gap_eV": 3.54, "gap_is_direct": false, "least_direct_gap_eV": 3.66, "density_g_per_cm3": 3.83, "volume_Å3_per_atom": 16.44, "magnetic_order": "none", "dimensions_of_bonding": 3, "is_polar": false, "nearest_neighbours_Å": {"V–O": 1.65, "Sc–O": 2.12, "Rb–O": 2.74}, "neighbours": {"Rb1": "12 O (6 at 3.19 and 6 at 3.40 Å)", "Rb2": "10 O (1 at 2.74, 6 at 2.95 and 3 at 3.27 Å) [3 more O at 3.84 Å]", "Sc": "6 O at 2.12 Å [ScO₆ octahedron]", "V": "4 O (1 at 1.65 and 3 at 1.74 Å) [VO₄ tetrahedron]", "O1": "1 V at 1.65 Å and 4 Rb (1 at 2.74 and 3 at 3.40 Å)", "O2": "1 V at 1.74 Å, 1 Sc at 2.12 Å (V–O–Sc 164°) and 4 Rb (2 at 2.95, 1 at 3.19 and 1 at 3.27 Å)"}, "shortest_distances_of_other_pairs_Å": {"Rb–V": 3.38, "Rb–Sc": 3.74, "Sc–V": 3.82}, "lowest_mixture_of_other_formulas": [{"formula": "Rb5V3O10", "space_group": "P4_12_12", "share_of_atoms": 0.643, "formation_energy_eV_per_atom": -2.49, "structure_is_from": "the Materials Project"}, {"formula": "Sc2O3", "space_group": "Ia-3", "share_of_atoms": 0.179, "formation_energy_eV_per_atom": -3.857, "structure_is_from": "the Materials Project"}, {"formula": "RbVO3", "space_group": "Pbcm", "share_of_atoms": 0.179, "formation_energy_eV_per_atom": -2.543, "structure_is_from": "the Materials Project"}], "energy_above_that_mixture_meV_per_atom": -26}, "notes_on_the_results": {"notes": ["Through its 6 O, Sc shares corners with 6 V. Through its 4 O, V shares corners with 3 Sc. That count leaves out Rb.", "No moments survive from a start with parallel spins.", "The band gap is indirect, from M to Γ. The least direct gap lies at Γ."]}, "run_times": {"relaxation_and_ground_state": ["r²SCAN single point, 2 runs (14 atoms): 5 s (48 k-points, spin-polarised) and 8 s (240 k-points) on 4 vCPUs.", "r²SCAN relaxation (14 atoms, 48 k-points, 6 steps): 10 s on 4 vCPUs (Intel Xeon Platinum 8488C).", "r²SCAN single point with band energies, 2 runs (14 atoms, 48 k-points): 7 s (bands at 14 k-points) and 15 s (bands at 38 k-points) on 4 vCPUs (Intel Xeon).", "Together these used 3.0 vCPU-minutes."]}}